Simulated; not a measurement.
{"formula": "LaYGaSi", "space_group": "Amm2", "property": "magnetic ground state among collinear orders", "method": {"name": "r²SCAN", "program": "dft", "known_error": "On metals with no moment on V to Ni or in an f shell in our tests, it told rightly whether a magnet has a net moment or is an antiferromagnet in 4 of 7, gave moments to 7 of 18 that have no magnetic order, and made weak magnets' moments several times too large. Its competing phases and elements may have used any of our builds. Put on one zero, their energies agreed within 0.13 meV per atom in nine of ten, but about one magnetic run in fifty ended in another state."}, "notes": ["The moments are spins alone, and a site's is that within a sphere whose radius is about 0.4 of its atom's shortest bond.", "The polarisation is averaged over about 0.1 eV."], "caution": "Some of these results are doubtful; see the notes after them.", "structure": {"cell": {"a": 4.038, "b": 4.435, "c": 11.164}, "sites": [["La", "2a", 0, 0, 0], ["Y", "2b", 0.5, 0, 0.2807], ["Ga", "2b", 0.5, 0, 0.5777], ["Si", "2a", 0, 0, 0.7174]], "relaxed_in": "r²SCAN", "starting_structure": "a calculated one from the Alexandria database"}, "values": {"magnetic_order": "ferromagnetic", "kind_of_order_is_decided_in_this_method": false, "net_moment_μB_per_formula_unit": 0.62, "magnetisation_T": 0.072, "site_moments_μB": {"La": 0.1, "Y": 0.12}, "spin_polarisation_at_fermi_level_percent": 21, "list_of_orders": [{"order": "parallel spins", "energy_meV_per_magnetic_atom": 0}, {"order": "no moments", "energy_meV_per_magnetic_atom": 16.1}]}, "ground_state": {"method": "r²SCAN", "program": "dft", "energy_above_hull_meV_per_atom": 31}, "notes_on_the_results": {"notes": ["By their coarse meshes of k-points, the list's energies can be several meV off.", "The magnetic order is undecided, since a rougher run with opposed spins, which are slight within the atomic spheres, ended near or below parallel spins and wasn't followed up. The values are for the lowest of the other states. DFT often gives a metal weak moments that the real one lacks, so this one's may not be real.", "No state is clearly lower than this one, of those found from six collinear starts. The list's distances and energies, per La or Y atom, are from rougher runs with fewer k-points, on the structure relaxed from parallel spins. With the two compared states relaxed and with the full k-points, the best other state lies 15.4 meV per La or Y atom higher. One rougher run, whose opposed spins are slight within the atomic spheres, ended 1.1 meV per La or Y atom below parallel spins, and isn't counted among the other states. So parallel spins may lead by less or not at all."]}}